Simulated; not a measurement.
{"formula": "Sr2NbVO6", "space_group": "I4/m", "property": "altermagnetism and spin splitting", "method": {"name": "r²SCAN+U (U = 1 eV on V)", "program": "dft", "known_error": "Its classing of a given order agreed with a second analysis for all 137 antiferromagnets in our tests, so it is as sure as the calculated order and structure."}, "notes": ["The remaining notes are on the crystal's structure and ground state.", "In our tests on oxides, the gap in r²SCAN with a U missed measured ones by 0.5 eV on average, and was about as often too wide as too narrow.", "r²SCAN+U can choose the wrong magnetic order, or give one to a crystal that really has none.", "With a U, an order of the d orbitals can distort a crystal far more than it really does."], "values": {"is_altermagnet": false, "largest_spin_moment_within_a_sphere_μB": 1.44}, "structure": {"cell": {"a": 5.546, "c": 8.082}, "sites": [["Sr", "4d", 0, 0.5, 0.25], ["Nb", "2a", 0, 0, 0], ["V", "2b", 0, 0, 0.5], ["O", "4e", 0, 0, 0.2454], ["O", "8h", 0.2149, 0.2863, 0]], "relaxed_in": "r²SCAN+U (U = 1 eV on V)", "starting_structure": "a calculated one from the Open Quantum Materials Database"}, "ground_state": {"method": "r²SCAN+U", "program": "dft", "energy_above_hull_meV_per_atom": 0, "magnetic_order": "antiferromagnetic"}, "notes_on_the_results": {"notes": ["In the calculated order, spins are parallel out to 5.55 Å, and opposed in all of the V–V pairs at 5.63 Å and in none at 7.84 Å. The real crystal's pattern can be another.", "It isn't an altermagnet, since a translation takes one spin's atoms to the other's, which makes the two spins' bands the same at every k-point. None of the orders that were searched is one.", "The remaining notes are on the crystal's structure and ground state.", "The crystal's relaxation began in space group Fm-3m with 10 atoms in the primitive cell, and didn't keep that symmetry."]}}